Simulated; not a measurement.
{"subject": "Diffusion of Zr along the Σ7 (21-30)[0001] symmetric tilt boundary of Ru (hcp)", "series": ["Solutes and the host's own atoms diffusing along the Σ7 (21-30)[0001] symmetric tilt boundary of Ru (hcp), in which the moving element changes", "Diffusion of Zr along grain boundaries of Ru (hcp), in which the boundary changes", "Diffusion of Zr along the Σ7 (21-30)[0001] symmetric tilt boundary of metals, in which the host changes"], "method": "Plane-wave PAW r²SCAN, at a cutoff of 450 eV, with no spin–orbit coupling, zero-point energy, tunnelling or entropy. The periodic cell has 108 sites and one defect, 8.3 Å from its images. Its size is fixed, as are the atoms at its second boundary, 12.2 Å away. The perfect crystal's cell has 96 sites, and meshes that are about as dense. A learned potential proposed the defect's forms and the hops between them, some of several atoms at once, within about 4.5 Å of the boundary. An optimiser of ours then relaxed on r²SCAN's forces the forms that might be lowest, and the forms and saddles of the lowest routes, aiming at 0.03 eV/Å, on 6 k-points and with a Gaussian smearing of 0.25 eV. Those runs had no spin. It passed by those of the host's hops that the potential, corrected by the case's DFT results, put about 0.3 eV or more under their route's top. For some lesser hop it found only a path that stays under the route's top, and no saddle. Hops in which atoms pass from site to site in a ring round the cell were left out. Each relaxed hop was traced from end to end, in steps that move no atom by more than about 1 Å, so a short one may have no points but its ends and its top. No frequencies were calculated. Each energy is a single point on 39 k-points, with a search for lower electronic states, extrapolated from a smearing of 0.15 eV. There the program solves a few k-points and interpolates to the rest, and the search's trials take a coarser mesh. The other methods are such single points on r²SCAN's deciding structures, on 39 k-points, scaled to their own volume of Ru: PBEsol (360 eV, lengths × 0.9954) and RPBE (360 eV, lengths × 1.0116). Lengths, charges and moments are r²SCAN's. A route is a chain of hops that carries Zr on without end, at least partly along the named direction, and its migration barrier is its highest point over that defect's lowest form. A guest and its vacancy or extra atom travel together, within about half the cell's width, so routes on which they part are left out. Each activation energy counts from the lowest state in its own cell, so where the boundary binds the mover it can have a higher one than the crystal and still carry more. An activation energy adds the cost of forming that defect from the lowest state of Zr in the same cell, with the host's atoms taken from or given to the perfect crystal.", "known_errors": "In random cases without a gap, a second search, twice as hard and on another potential, changed the easiest direction's value by 0.03 eV on average (2% of the mean value), and by over 0.1 eV in 4 of 32, and the other direction's by 0.02 eV on average (1% of the mean value), and by over 0.1 eV in 3 of 32. In tests, mostly of metals' grain boundaries, a new search in a cell of about twice the area changed the easiest direction's value by 0.15 eV on average (8% of the mean value), and by over 0.1 eV in 7 of 12, and the other direction's by 0.13 eV on average (6% of the mean value), and by over 0.1 eV in 3 of 11. One ordered boundary or interface at 0 K isn't a real one, which is more disordered and has many routes.", "lab_check": "This sort missed its lab check, of activation energies in metals. Differences between guests in one metal were off by 0.41 eV, or 148% of their measured size. Differences between metals' self-diffusion were off by 0.50 eV, or 54% of their measured size. Most guests' measurements are of the triple product, which includes segregation, and were compared with the route's top over the guest in the perfect crystal. The median of three of our higher-energy boundaries stood for a polycrystal. Each was taken in its easiest direction, though a real polycrystal needs the harder ones too.", "clean_boundary": {"method": "r²SCAN", "crystal": "hcp", "sigma": 7, "disorientation_deg": 21.79, "energy_J_m2": 1.841, "excess_volume_A": 0.29, "work_of_separation_J_m2": 5.22, "roomiest_hole_radius_A": 2.02, "roomiest_hole_radius_in_the_bulk_A": 1.89, "repeat_in_coincidence_cells": 1, "found_by": "A search of 1,330 trials on interatomic potentials, ranked by the learned PET-MAD, varied the grains' slide, the boundary's number of atoms and its repeat, at the crystal's composition. r²SCAN relaxed the lowest candidates, and this is the lowest of those that ended soundly, or the simplest that ties with it."}, "doubts": ["Some of these results are doubtful; see the notes after them."], "in_the_perfect_crystal": [{"defect": "Zr on a site", "searched": {"PET-MAD": {"starts": 5, "forms": 1}, "r²SCAN": {"forms": 1}}, "forms": [{"form": "A", "Zr": {"neighbours_A": {"Ru": [2.71, 2.71, 2.71, 2.71, 2.71, 2.71, 2.76, 2.76, 2.76, 2.77, 2.77, 2.77]}, "next_atom_beyond_those_A": 3.77, "Voronoi_volume_A3": 14.5, "from_the_nearest_Ru_site_A": 0.0, "Bader_charge_e": 1.58}, "over_the_lowest_form_eV": {"r²SCAN": 0.0}}], "lowest_form_over_the_lowest_state_of_Zr_here_eV": {"r²SCAN": 0.0, "PBEsol": 0.0, "RPBE": 0.0}}, {"defect": "Zr in place of Ru, with one Ru vacancy", "searched": {"PET-MAD": {"starts": 40, "forms": 10, "paths": 38}, "r²SCAN": {"forms": 4, "paths": 3}}, "forms": [{"form": "A", "Zr": {"neighbours_A": {"Ru": [2.63, 2.63, 2.66, 2.66, 2.77, 2.77, 2.81, 2.89, 2.89, 2.89, 2.89]}, "next_atom_beyond_those_A": 3.56, "Voronoi_volume_A3": 16.4, "from_the_nearest_Ru_site_A": 0.29, "Bader_charge_e": 1.59}, "emptiest_Ru_site_before_it_was_emptied": {"neighbours_A": {"Ru": [2.64, 2.64, 2.64, 2.64, 2.64, 2.64, 2.7, 2.7, 2.7, 2.7, 2.7, 2.7]}, "next_atom_beyond_those_A": 3.78, "Voronoi_volume_A3": 13.5}, "nearest_atom_to_that_site_now_A": 2.35, "Zr_to_that_A": 2.35, "over_the_lowest_form_eV": {"r²SCAN": 0.0}}, {"form": "B", "Zr": {"neighbours_A": {"Ru": [2.65, 2.65, 2.68, 2.7, 2.72, 2.72, 2.81, 2.81, 2.86, 2.86, 2.99]}, "next_atom_beyond_those_A": 3.56, "Voronoi_volume_A3": 16.2, "from_the_nearest_Ru_site_A": 0.24, "Bader_charge_e": 1.58}, "emptiest_Ru_site_before_it_was_emptied": {"neighbours_A": {"Ru": [2.64, 2.64, 2.64, 2.64, 2.64, 2.64, 2.7, 2.7, 2.7, 2.7, 2.7, 2.7]}, "next_atom_beyond_those_A": 3.78, "Voronoi_volume_A3": 13.5}, "nearest_atom_to_that_site_now_A": 2.46, "Zr_to_that_A": 2.46, "over_the_lowest_form_eV": {"r²SCAN": 0.1}}, {"form": "C", "Zr": {"neighbours_A": {"Ru": [2.71, 2.71, 2.71, 2.71, 2.71, 2.72, 2.76, 2.76, 2.77, 2.77, 2.77, 2.77]}, "next_atom_beyond_those_A": 3.77, "Voronoi_volume_A3": 14.5, "from_the_nearest_Ru_site_A": 0.01, "Bader_charge_e": 1.57}, "emptiest_Ru_site_before_it_was_emptied": {"neighbours_A": {"Ru": [2.64, 2.64, 2.64, 2.64, 2.64, 2.64, 2.7, 2.7, 2.7, 2.7, 2.7, 2.7]}, "next_atom_beyond_those_A": 3.78, "Voronoi_volume_A3": 13.5}, "nearest_atom_to_that_site_now_A": 2.61, "Zr_to_that_A": 4.68, "over_the_lowest_form_eV": {"r²SCAN": 0.42}}], "lowest_form_over_the_lowest_state_of_Zr_here_eV": {"r²SCAN": 2.4, "PBEsol": 2.6, "RPBE": 2.27}, "main_hops": [{"hop": 1, "between_forms": ["B", "B"], "atoms_that_move_A": [["Zr", 2.22]], "Zr_at_the_top": {"neighbours_A": {"Ru": [2.48, 2.5, 2.51, 2.54, 2.94, 2.94, 2.94, 2.94]}, "next_atom_beyond_those_A": 3.5, "Voronoi_volume_A3": 17.7, "Bader_charge_e": 1.56}, "top_over_its_two_ends_eV": {"r²SCAN": [0.84, 0.84]}, "top_over_the_lowest_form_eV": {"r²SCAN": 0.94}}, {"hop": 2, "between_forms": ["B", "one that isn't listed"], "atoms_that_move_A": [["Ru", 2.63]], "Ru_at_the_top": {"neighbours_A": {"Ru": [2.4, 2.45, 2.45, 2.55, 2.8, 2.8, 2.89, 2.89]}, "next_atom_beyond_those_A": 3.32, "Voronoi_volume_A3": 16.8, "Bader_charge_e": 0.03}, "top_over_the_lowest_form_eV": {"r²SCAN": 2.29}}, {"hop": 3, "between_forms": ["B", "C"], "atoms_that_move_A": [["Ru", 2.6]], "Ru_at_the_top": {"neighbours_A": {"Ru": [2.39, 2.44, 2.44, 2.56, 2.81, 2.81, 2.82, 2.82]}, "next_atom_beyond_those_A": 3.44, "Voronoi_volume_A3": 16.7, "Bader_charge_e": 0.03}, "top_over_its_two_ends_eV": {"r²SCAN": [2.26, 1.94]}, "top_over_the_lowest_form_eV": {"r²SCAN": 2.35}}], "lowest_route_in_any_direction": {"hops_in_a_repeat": 6, "repeat_A": 2.7, "highest_hop": 3, "migration_barrier_eV": {"r²SCAN": 2.35, "PBEsol": 2.42, "RPBE": 2.16}}}, {"defect": "Zr as an interstitial, or on a site beside an interstitial Ru atom", "not_calculated": "The learned potential put this defect's forms, and any routes that it found, over 1 eV above another's."}], "at_the_boundary": [{"defect": "Zr on a site", "searched": {"PET-MAD": {"starts": 35, "forms": 19}, "r²SCAN": {"forms": 1}}, "forms": [{"form": "A", "Zr": {"height_A": 0.68, "neighbours_A": {"Ru": [2.73, 2.77, 2.78, 2.89, 2.89, 2.93, 2.93, 2.97, 2.98, 3.02, 3.02, 3.25, 3.32, 3.41, 3.5, 3.5, 3.5]}, "next_atom_beyond_those_A": 4.28, "Voronoi_volume_A3": 17.7, "from_the_nearest_Ru_site_A": 0.34, "Bader_charge_e": 1.68}, "over_the_lowest_form_eV": {"r²SCAN": 0.0}}], "lowest_form_over_the_lowest_state_of_Zr_here_eV": {"r²SCAN": 0.0, "PBEsol": 0.0, "RPBE": 0.0}}, {"defect": "Zr in place of Ru, with one Ru vacancy", "searched": {"PET-MAD": {"starts": 292, "forms": 256, "paths": 718}, "r²SCAN": {"forms": 18, "paths": 13, "further_tops_looked_at": 23}}, "forms": [{"form": "A", "Zr": {"height_A": 0.71, "neighbours_A": {"Ru": [2.83, 2.85, 2.85, 2.9, 2.9, 2.91, 2.91, 2.94, 3.07, 3.11, 3.28, 3.33, 3.53, 3.53]}, "next_atom_beyond_those_A": 3.72, "Voronoi_volume_A3": 19.2, "from_the_nearest_Ru_site_A": 0.63, "Bader_charge_e": 1.67}, "emptiest_Ru_site_before_it_was_emptied": {"height_A": 0.61, "neighbours_A": {"Ru": [2.38, 2.41, 2.55, 2.62, 2.62, 2.65, 2.65, 2.69, 2.91, 3.07, 3.07]}, "next_atom_beyond_those_A": 3.51, "Voronoi_volume_A3": 14.0}, "nearest_atom_to_that_site_now_A": 1.84, "Zr_to_that_A": 1.84, "over_the_lowest_form_eV": {"r²SCAN": 0.0}}, {"form": "B", "Zr": {"height_A": 0.78, "neighbours_A": {"Ru": [2.49, 2.68, 2.68, 2.78, 2.86, 2.89, 2.89, 2.91, 2.91, 3.07, 3.09, 3.11, 3.32]}, "next_atom_beyond_those_A": 3.93, "Voronoi_volume_A3": 16.2, "from_the_nearest_Ru_site_A": 0.29, "Bader_charge_e": 1.56}, "emptiest_Ru_site_before_it_was_emptied": {"height_A": 0.61, "neighbours_A": {"Ru": [2.38, 2.41, 2.55, 2.62, 2.62, 2.65, 2.65, 2.69, 2.91, 3.07, 3.07]}, "next_atom_beyond_those_A": 3.51, "Voronoi_volume_A3": 14.0}, "nearest_atom_to_that_site_now_A": 2.13, "Zr_to_that_A": 4.84, "over_the_lowest_form_eV": {"r²SCAN": 1.21}}, {"form": "C", "Zr": {"height_A": 0.78, "neighbours_A": {"Ru": [2.64, 2.65, 2.76, 2.76, 2.82, 2.87, 2.93, 2.94, 2.95, 2.98, 3.09, 3.21]}, "next_atom_beyond_those_A": 3.62, "Voronoi_volume_A3": 16.8, "from_the_nearest_Ru_site_A": 0.43, "Bader_charge_e": 1.6}, "emptiest_Ru_site_before_it_was_emptied": {"height_A": 0.61, "neighbours_A": {"Ru": [2.38, 2.41, 2.55, 2.62, 2.62, 2.65, 2.65, 2.69, 2.91, 3.07, 3.07]}, "next_atom_beyond_those_A": 3.51, "Voronoi_volume_A3": 14.0}, "nearest_atom_to_that_site_now_A": 1.3, "Zr_to_that_A": 3.96, "host_atoms_well_off_their_sites": 1, "over_the_lowest_form_eV": {"r²SCAN": 1.56}}, {"form": "D", "Zr": {"height_A": 2.8, "neighbours_A": {"Ru": [2.44, 2.54, 2.67, 2.68, 2.86, 2.96, 2.98, 3.02, 3.12, 3.15, 3.22, 3.22]}, "next_atom_beyond_those_A": 3.55, "Voronoi_volume_A3": 17.2, "from_the_nearest_Ru_site_A": 0.54, "Bader_charge_e": 1.58}, "emptiest_Ru_site_before_it_was_emptied": {"height_A": 1.77, "neighbours_A": {"Ru": [2.38, 2.56, 2.58, 2.58, 2.59, 2.6, 2.66, 2.66, 2.75, 2.75, 2.88]}, "next_atom_beyond_those_A": 3.57, "Voronoi_volume_A3": 13.3}, "nearest_atom_to_that_site_now_A": 2.05, "Zr_to_that_A": 2.05, "over_the_lowest_form_eV": {"r²SCAN": 1.66}}, {"form": "E", "Zr": {"height_A": 2.04, "neighbours_A": {"Ru": [2.64, 2.68, 2.71, 2.71, 2.73, 2.78, 2.85, 2.87, 2.97, 2.98, 3.0]}, "next_atom_beyond_those_A": 3.7, "Voronoi_volume_A3": 16.9, "from_the_nearest_Ru_site_A": 0.25, "Bader_charge_e": 1.58}, "emptiest_Ru_site_before_it_was_emptied": {"height_A": 3.3, "neighbours_A": {"Ru": [2.59, 2.64, 2.64, 2.64, 2.64, 2.67, 2.67, 2.69, 2.69, 2.74, 2.76, 2.76]}, "next_atom_beyond_those_A": 3.63, "Voronoi_volume_A3": 13.6}, "nearest_atom_to_that_site_now_A": 2.5, "Zr_to_that_A": 2.71, "host_atoms_well_off_their_sites": 2, "over_the_lowest_form_eV": {"r²SCAN": 2.4}}, {"form": "F", "Zr": {"height_A": 3.09, "neighbours_A": {"Ru": [2.67, 2.67, 2.69, 2.7, 2.73, 2.76, 2.89, 2.9, 2.93, 3.02, 3.05, 3.22]}, "next_atom_beyond_those_A": 3.5, "Voronoi_volume_A3": 16.9, "from_the_nearest_Ru_site_A": 0.35, "Bader_charge_e": 1.61}, "emptiest_Ru_site_before_it_was_emptied": {"height_A": 2.07, "neighbours_A": {"Ru": [2.59, 2.61, 2.61, 2.64, 2.64, 2.67, 2.67, 2.69, 2.7, 2.76, 2.79, 2.88]}, "next_atom_beyond_those_A": 3.79, "Voronoi_volume_A3": 13.6}, "nearest_atom_to_that_site_now_A": 2.33, "Zr_to_that_A": 2.33, "host_atoms_well_off_their_sites": 2, "over_the_lowest_form_eV": {"r²SCAN": 2.78}}, {"form": "G", "Zr": {"height_A": 3.13, "neighbours_A": {"Ru": [2.55, 2.59, 2.64, 2.69, 2.76, 2.79, 2.88, 2.88, 2.89, 2.9]}, "next_atom_beyond_those_A": 3.53, "Voronoi_volume_A3": 17.1, "from_the_nearest_Ru_site_A": 0.28, "Bader_charge_e": 1.57}, "emptiest_Ru_site_before_it_was_emptied": {"height_A": 3.3, "neighbours_A": {"Ru": [2.59, 2.64, 2.64, 2.64, 2.64, 2.67, 2.67, 2.69, 2.69, 2.74, 2.76, 2.76]}, "next_atom_beyond_those_A": 3.63, "Voronoi_volume_A3": 13.6}, "nearest_atom_to_that_site_now_A": 2.37, "Zr_to_that_A": 2.37, "host_atoms_well_off_their_sites": 2, "over_the_lowest_form_eV": {"r²SCAN": 3.0}}], "main_hops": [{"hop": 1, "between_forms": ["C", "B"], "atoms_that_move_A": [["Ru", 2.62], ["Ru", 2.24], ["Zr", 2.2], ["Ru", 1.5]], "Zr_at_the_top": {"height_A": 0.75, "neighbours_A": {"Ru": [2.56, 2.65, 2.73, 2.8, 2.81, 2.87, 3.0, 3.13, 3.14, 3.22, 3.23]}, "next_atom_beyond_those_A": 3.28, "Voronoi_volume_A3": 17.7, "Bader_charge_e": 1.59}, "top_over_its_two_ends_eV": {"r²SCAN": [1.09, 1.44]}, "top_over_the_lowest_form_eV": {"r²SCAN": 2.65}}, {"hop": 2, "between_forms": ["E", "F"], "atoms_that_move_A": [["Zr", 2.37]], "Zr_at_the_top": {"height_A": 2.64, "neighbours_A": {"Ru": [2.52, 2.53, 2.55, 2.6, 2.81, 2.91, 2.96, 3.11]}, "next_atom_beyond_those_A": 3.29, "Voronoi_volume_A3": 18.4, "Bader_charge_e": 1.56}, "top_over_its_two_ends_eV": {"r²SCAN": [0.88, 0.51]}, "top_over_the_lowest_form_eV": {"r²SCAN": 3.29}}, {"hop": 3, "between_forms": ["G", "D"], "atoms_that_move_A": [["Ru", 2.83]], "Ru_at_the_top": {"height_A": 2.21, "neighbours_A": {"Ru": [2.4, 2.47, 2.57, 2.62, 2.68, 2.78], "Zr": [2.51]}, "next_atom_beyond_those_A": 3.17, "Voronoi_volume_A3": 16.6, "Bader_charge_e": -0.18}, "top_over_its_two_ends_eV": {"r²SCAN": [0.96, 2.3]}, "top_over_the_lowest_form_eV": {"r²SCAN": 3.96}}], "lowest_route_along_[0001]": {"highest_hop": 1, "migration_barrier_eV": {"r²SCAN": 2.65, "PBEsol": 2.83, "RPBE": 2.48}}, "lowest_route_along_[4-510]": {"highest_hop": 3, "migration_barrier_eV": {"r²SCAN": 3.96, "PBEsol": 4.11, "RPBE": 3.65}}}, {"defect": "Zr as an interstitial, or on a site beside an interstitial Ru atom", "searched": {"PET-MAD": {"starts": 207, "forms": 116, "paths": 1667}, "r²SCAN": {"forms": 33, "paths": 23, "further_tops_looked_at": 36}}, "forms": [{"form": "A", "Zr": {"height_A": 0.59, "neighbours_A": {"Ru": [2.76, 2.82, 2.84, 2.97, 2.97, 2.98, 2.98, 3.0, 3.0, 3.02, 3.02, 3.4, 3.4, 3.43, 3.47, 3.49, 3.49]}, "next_atom_beyond_those_A": 4.4, "Voronoi_volume_A3": 18.6, "from_the_nearest_Ru_site_A": 0.42, "Bader_charge_e": 1.7}, "Ru_atom_farthest_off_a_site": {"height_A": 0.49, "neighbours_A": {"Ru": [2.14, 2.49, 2.54, 2.54, 2.58, 2.59, 2.61, 2.62, 2.7]}, "next_atom_beyond_those_A": 3.46, "Voronoi_volume_A3": 13.3, "from_the_nearest_Ru_site_A": 1.49}, "Zr_to_that_A": 4.4, "host_atoms_well_off_their_sites": 1, "over_the_lowest_form_eV": {"r²SCAN": 0.0}}, {"form": "B", "Zr": {"height_A": 0.6, "neighbours_A": {"Ru": [2.77, 2.85, 2.87, 2.95, 2.95, 2.96, 2.96, 2.99, 2.99, 3.01, 3.01, 3.15, 3.15, 3.43, 3.46, 3.49, 3.52, 3.53, 3.53]}, "next_atom_beyond_those_A": 4.48, "Voronoi_volume_A3": 18.2, "from_the_nearest_Ru_site_A": 0.42, "Bader_charge_e": 1.71}, "Ru_atom_farthest_off_a_site": {"height_A": 0.59, "neighbours_A": {"Ru": [2.24, 2.38, 2.38, 2.52, 2.53]}, "next_atom_beyond_those_A": 2.85, "Voronoi_volume_A3": 14.3, "from_the_nearest_Ru_site_A": 1.22}, "Zr_to_that_A": 3.15, "host_atoms_well_off_their_sites": 2, "over_the_lowest_form_eV": {"r²SCAN": 0.0}}, {"form": "C", "Zr": {"height_A": 2.05, "neighbours_A": {"Ru": [2.59, 2.61, 2.66, 2.71, 2.8, 2.86, 2.9, 3.01, 3.04, 3.12, 3.12]}, "next_atom_beyond_those_A": 3.35, "Voronoi_volume_A3": 16.9, "from_the_nearest_Ru_site_A": 0.37, "Bader_charge_e": 1.59}, "Ru_atom_farthest_off_a_site": {"height_A": 0.47, "neighbours_A": {"Ru": [2.17, 2.49, 2.54, 2.57, 2.58, 2.59, 2.62, 2.67, 2.72]}, "next_atom_beyond_those_A": 3.51, "Voronoi_volume_A3": 13.6, "from_the_nearest_Ru_site_A": 1.46}, "Zr_to_that_A": 3.52, "host_atoms_well_off_their_sites": 2, "over_the_lowest_form_eV": {"r²SCAN": 1.63}}, {"form": "D", "Zr": {"height_A": 0.6, "neighbours_A": {"Ru": [2.47, 2.57, 2.63, 2.64, 2.72, 2.79, 2.79, 2.81, 2.89, 3.01, 3.05]}, "next_atom_beyond_those_A": 3.35, "Voronoi_volume_A3": 15.4, "from_the_nearest_Ru_site_A": 0.14, "Bader_charge_e": 1.52}, "Ru_atom_farthest_off_a_site": {"height_A": 0.49, "neighbours_A": {"Ru": [2.16, 2.45, 2.48, 2.55, 2.58, 2.6, 2.66, 2.78], "Zr": [2.79]}, "next_atom_beyond_those_A": 3.38, "Voronoi_volume_A3": 13.6, "from_the_nearest_Ru_site_A": 1.49}, "Zr_to_that_A": 2.79, "host_atoms_well_off_their_sites": 1, "over_the_lowest_form_eV": {"r²SCAN": 2.38}}, {"form": "E", "Zr": {"height_A": 1.99, "neighbours_A": {"Ru": [2.63, 2.64, 2.64, 2.65, 2.65, 2.73, 2.75, 2.75, 2.75, 2.75, 2.88, 2.89]}, "next_atom_beyond_those_A": 3.68, "Voronoi_volume_A3": 14.2, "from_the_nearest_Ru_site_A": 0.09, "Bader_charge_e": 1.54}, "Ru_atom_farthest_off_a_site": {"height_A": 0.46, "neighbours_A": {"Ru": [2.14, 2.5, 2.53, 2.53, 2.56, 2.68, 2.68, 2.75], "Zr": [2.65]}, "next_atom_beyond_those_A": 3.49, "Voronoi_volume_A3": 13.5, "from_the_nearest_Ru_site_A": 1.46}, "Zr_to_that_A": 2.65, "host_atoms_well_off_their_sites": 1, "over_the_lowest_form_eV": {"r²SCAN": 2.69}}, {"form": "F", "Zr": {"height_A": 1.54, "neighbours_A": {"Ru": [2.23, 2.55, 2.56, 2.61, 2.61, 2.81, 2.81, 2.81, 2.96]}, "next_atom_beyond_those_A": 3.28, "Voronoi_volume_A3": 15.2, "from_the_nearest_Ru_site_A": 0.57, "Bader_charge_e": 1.43}, "Ru_atom_farthest_off_a_site": {"height_A": 0.64, "neighbours_A": {"Zr": [2.23], "Ru": [2.39, 2.48, 2.57, 2.57, 2.58, 2.58, 2.6, 2.64]}, "next_atom_beyond_those_A": 3.43, "Voronoi_volume_A3": 12.7, "from_the_nearest_Ru_site_A": 1.66}, "Zr_to_that_A": 2.23, "host_atoms_well_off_their_sites": 1, "over_the_lowest_form_eV": {"r²SCAN": 2.87}}, {"form": "G", "Zr": {"height_A": 0.73, "neighbours_A": {"Ru": [2.58, 2.59, 2.6, 2.62, 2.65, 2.75, 2.77, 2.88, 2.89, 2.93]}, "next_atom_beyond_those_A": 3.37, "Voronoi_volume_A3": 16.2, "from_the_nearest_Ru_site_A": 0.28, "Bader_charge_e": 1.53}, "Ru_atom_farthest_off_a_site": {"height_A": 0.55, "neighbours_A": {"Ru": [2.17, 2.46, 2.47, 2.53, 2.64, 2.68, 2.83], "Zr": [2.62]}, "next_atom_beyond_those_A": 3.43, "Voronoi_volume_A3": 14.7, "from_the_nearest_Ru_site_A": 1.55}, "Zr_to_that_A": 2.62, "host_atoms_well_off_their_sites": 2, "over_the_lowest_form_eV": {"r²SCAN": 4.69}}], "main_hops": [{"hop": 1, "between_forms": ["F", "C"], "atoms_that_move_A": [["Ru", 2.56], ["Zr", 2.13], ["Ru", 1.55]], "Zr_at_the_top": {"height_A": 1.55, "neighbours_A": {"Ru": [2.32, 2.45, 2.55, 2.58, 2.62]}, "next_atom_beyond_those_A": 2.93, "Voronoi_volume_A3": 15.3, "Bader_charge_e": 1.44}, "top_over_its_two_ends_eV": {"r²SCAN": [0.5, 1.74]}, "top_over_the_lowest_form_eV": {"r²SCAN": 3.37}}, {"hop": 2, "between_forms": ["G", "E"], "atoms_that_move_A": [["Ru", 2.54], ["Zr", 2.38]], "Zr_at_the_top": {"height_A": 1.16, "neighbours_A": {"Ru": [2.45, 2.49, 2.53, 2.67, 2.94, 3.01]}, "next_atom_beyond_those_A": 3.09, "Voronoi_volume_A3": 17.6, "Bader_charge_e": 1.56}, "top": "A saddle that converged only to 0.10 eV/Å.", "top_over_its_two_ends_eV": {"r²SCAN": [0.42, 2.42]}, "top_over_the_lowest_form_eV": {"r²SCAN": 5.11}}, {"hop": 3, "between_forms": ["D", "G"], "atoms_that_move_A": [["Ru", 2.61]], "Ru_at_the_top": {"height_A": 1.18, "neighbours_A": {"Ru": [2.33, 2.4, 2.5, 2.59, 2.67, 2.85, 2.86, 2.92], "Zr": [2.48]}, "next_atom_beyond_those_A": 3.36, "Voronoi_volume_A3": 15.0, "Bader_charge_e": -0.2}, "top_over_its_two_ends_eV": {"r²SCAN": [2.9, 0.59]}, "top_over_the_lowest_form_eV": {"r²SCAN": 5.28}}], "lowest_route_along_[0001]": {"hops_in_a_repeat": 3, "repeat_A": {"[0001]": 4.26, "[4-510]": 0.0}, "highest_hop": 1, "migration_barrier_eV": {"r²SCAN": 3.37, "PBEsol": 3.44, "RPBE": 3.16}}, "lowest_route_along_[4-510]": {"hops_in_a_repeat": 14, "repeat_A": {"[0001]": 0.0, "[4-510]": 7.15}, "highest_hop": 3, "migration_barrier_eV": {"r²SCAN": 5.28, "PBEsol": 5.51, "RPBE": 4.96}}}], "result": {"in the perfect crystal": {"carried_in_r²SCAN_by": "Zr in place of Ru, with one Ru vacancy", "activation_energy_eV": {"r²SCAN": 4.75, "PBEsol": 5.02, "RPBE": 4.43}}, "along [0001]": {"carried_in_r²SCAN_by": "Zr in place of Ru, with one Ru vacancy", "activation_energy_eV": {"r²SCAN": 3.76, "PBEsol": 4.02, "RPBE": 3.56}}, "along [4-510]": {"carried_in_r²SCAN_by": "Zr in place of Ru, with one Ru vacancy", "activation_energy_eV": {"r²SCAN": 5.07, "PBEsol": 5.3, "RPBE": 4.73}}, "segregation_energy_eV_negative_if_bound": {"r²SCAN": -2.17, "PBEsol": -2.24, "RPBE": -2.02}, "easiest_top_over_the_lowest_state_in_the_perfect_crystal_eV": {"r²SCAN": 1.6, "PBEsol": 1.79, "RPBE": 1.54}, "easiest_direction_less_the_perfect_crystal_eV": {"r²SCAN": -0.99, "PBEsol": -1.0, "RPBE": -0.86}, "agreement": "The methods agree on the sign. In r²SCAN, PBEsol and RPBE the activation energy is lower along the boundary. They span 0.14 eV, or 14% of the largest.", "with_the_segregation_energy_counted": {"about": "That difference plus the segregation energy is the change in the activation energy of the flux of Zr, while it's dilute and in equilibrium with the perfect crystal. A strongly bound one soon fills its sites, and then gains less.", "easiest_direction_less_the_perfect_crystal_eV": {"r²SCAN": -3.15, "PBEsol": -3.23, "RPBE": -2.89}, "agreement": "The methods agree on the sign. In r²SCAN, PBEsol and RPBE that flux has a lower activation energy along the boundary. They span 0.34 eV, or 11% of the largest."}, "log10_rates": {"about": "The common logarithm of (kT/h) exp(−E/kT), per second, with that activation energy as E. The prefactor is assumed, and entropies and correlation are left out, so it may be off by a few powers of ten.", "at_100_C": {"easiest direction": {"r²SCAN": -37.9, "PBEsol": -41.4, "RPBE": -35.2, "spread": 6.2}, "perfect crystal": {"r²SCAN": -51.3, "PBEsol": -54.9, "RPBE": -46.9, "spread": 8.0}}, "at_400_C": {"easiest direction": {"r²SCAN": -15.0, "PBEsol": -17.0, "RPBE": -13.5, "spread": 3.5}, "perfect crystal": {"r²SCAN": -22.4, "PBEsol": -24.4, "RPBE": -20.0, "spread": 4.4}}}}, "structures": {"of": "Zr in place of Ru, with one Ru vacancy, at the boundary, relaxed in r²SCAN", "cell_A": [[4.2623, 7.1544, 0.0], [-4.2623, 7.1544, 0.0], [0.0, 0.0, 24.4834]], "boundary_at_z_A": 12.24, "symbols": "Ru Ru Ru Ru Ru Ru Ru Ru Ru Ru Ru Ru Ru Ru Ru Ru Ru Ru Ru Ru Ru Ru Ru Ru Ru Ru Ru Ru Ru Ru Ru Ru Ru Ru Ru Ru Ru Ru Ru Ru Ru Ru Ru Ru Ru Ru Ru Ru Ru Ru Ru Ru Ru Ru Ru Ru Ru Ru Ru Ru Ru Ru Ru Ru Ru Ru Ru Ru Ru Ru Ru Ru Ru Ru Ru Ru Ru Ru Ru Ru Ru Ru Ru Ru Ru Ru Ru Ru Ru Ru Ru Ru Ru Ru Ru Ru Ru Ru Ru Ru Ru Ru Ru Ru Ru Ru Zr", "lowest_form_A": [[1.07, 2.71, 0.56], [3.2, 4.31, 0.59], [1.07, 0.13, 0.99], [3.2, 1.68, 1.77], [1.07, 2.33, 22.51], [3.2, 6.45, 23.43], [1.07, 4.99, 23.68], [3.2, 1.66, 23.88], [1.07, 9.87, 0.56], [3.2, 11.46, 0.59], [1.07, 7.28, 0.99], [3.2, 8.84, 1.77], [1.07, 9.48, 22.51], [3.2, 13.6, 23.43], [1.07, 12.14, 23.68], [3.2, 8.81, 23.88], [1.07, 4.8, 2.08], [3.2, 6.29, 2.35], [1.07, 2.22, 3.14], [3.2, 3.77, 3.31], [1.07, 6.83, 3.85], [3.2, 1.19, 4.3], [1.07, 4.27, 4.79], [3.19, 5.81, 5.06], [1.07, 1.7, 5.76], [3.2, 3.23, 6.0], [1.07, 6.31, 6.57], [3.19, 0.68, 6.94], [1.07, 3.74, 7.47], [3.2, 5.28, 7.68], [1.07, 1.23, 8.44], [3.21, 2.72, 8.71], [1.07, 5.77, 9.17], [3.17, 0.16, 9.59], [1.07, 3.21, 10.17], [3.19, 4.79, 10.31], [1.07, 0.75, 11.27], [3.18, 4.51, 12.74], [1.07, 2.91, 12.83], [3.28, 7.06, 13.3], [1.07, 5.5, 13.84], [3.2, 2.4, 14.28], [1.07, 0.93, 14.59], [3.19, 4.96, 15.33], [1.07, 3.43, 15.52], [3.2, 0.36, 16.06], [1.07, 5.98, 16.42], [3.2, 2.9, 17.01], [1.07, 1.36, 17.26], [3.19, 5.47, 17.94], [1.07, 3.93, 18.21], [3.2, 0.84, 18.75], [1.07, 6.47, 19.14], [3.2, 3.39, 19.67], [1.07, 1.87, 19.9], [3.2, 5.93, 20.63], [1.07, 4.4, 20.91], [3.2, 1.34, 21.34], [1.07, 6.97, 21.78], [3.2, 3.91, 22.4], [1.07, 11.96, 2.08], [3.2, 13.45, 2.35], [1.07, 9.37, 3.14], [3.2, 10.92, 3.31], [1.07, 13.98, 3.85], [3.2, 8.34, 4.3], [1.07, 11.42, 4.79], [3.2, 12.97, 5.06], [1.07, 8.84, 5.76], [3.2, 10.38, 6.0], [1.07, 13.47, 6.54], [3.2, 7.83, 6.94], [1.07, 10.9, 7.46], [3.2, 12.44, 7.68], [1.07, 8.35, 8.41], [3.19, 9.88, 8.71], [1.07, 12.92, 9.11], [3.22, 7.31, 9.59], [1.07, 10.37, 10.17], [3.2, 11.94, 10.31], [-1.06, 9.32, 11.46], [3.19, 9.32, 11.46], [1.06, 12.69, 11.62], [3.21, 11.67, 12.73], [1.07, 10.1, 12.85], [3.11, 14.22, 13.3], [1.07, 12.62, 14.01], [3.19, 9.55, 14.28], [1.06, 8.04, 14.56], [3.2, 12.12, 15.33], [1.07, 10.57, 15.55], [3.2, 7.51, 16.06], [1.07, 13.14, 16.5], [3.2, 10.05, 17.01], [1.07, 8.5, 17.27], [3.21, 12.62, 17.94], [1.07, 11.09, 18.22], [3.2, 8.0, 18.75], [1.07, 13.62, 19.15], [3.2, 10.55, 19.67], [1.07, 9.01, 19.9], [3.2, 13.08, 20.63], [1.07, 11.56, 20.91], [3.2, 8.49, 21.34], [1.07, 14.12, 21.78], [3.2, 11.06, 22.4], [1.07, 7.33, 11.53]], "top_of_the_easiest_route_A": [[1.07, 2.71, 0.56], [3.2, 4.31, 0.59], [1.07, 0.13, 0.99], [3.2, 1.68, 1.77], [1.07, 2.33, 22.51], [3.2, 6.45, 23.43], [1.07, 4.99, 23.68], [3.2, 1.66, 23.88], [1.07, 9.87, 0.56], [3.2, 11.46, 0.59], [1.07, 7.28, 0.99], [3.2, 8.84, 1.77], [1.07, 9.48, 22.51], [3.2, 13.6, 23.43], [1.07, 12.14, 23.68], [3.2, 8.81, 23.88], [1.07, 4.8, 2.08], [3.2, 6.29, 2.35], [1.07, 2.22, 3.14], [3.2, 3.77, 3.31], [1.07, 6.83, 3.83], [3.2, 1.19, 4.28], [1.07, 4.27, 4.78], [3.2, 5.81, 5.04], [1.07, 1.69, 5.76], [3.2, 3.22, 6.01], [1.08, 6.32, 6.51], [3.21, 0.68, 6.89], [1.07, 3.75, 7.46], [3.2, 5.28, 7.66], [1.05, 1.21, 8.42], [3.21, 2.7, 8.7], [1.09, 5.81, 9.1], [3.2, 0.12, 9.43], [1.01, 3.29, 10.1], [3.27, 4.73, 10.27], [2.08, 1.4, 11.31], [3.29, 4.44, 12.71], [1.03, 3.06, 12.91], [3.17, 6.97, 13.3], [1.03, 5.51, 13.98], [3.2, 2.4, 14.29], [1.06, 0.92, 14.6], [3.19, 4.96, 15.34], [1.06, 3.44, 15.56], [3.19, 0.36, 16.1], [1.06, 6.0, 16.5], [3.2, 2.89, 17.0], [1.06, 1.35, 17.27], [3.2, 5.47, 17.95], [1.06, 3.93, 18.23], [3.19, 0.84, 18.76], [1.06, 6.47, 19.16], [3.19, 3.4, 19.68], [1.06, 1.86, 19.91], [3.2, 5.93, 20.63], [1.06, 4.4, 20.92], [3.2, 1.34, 21.34], [1.06, 6.97, 21.79], [3.2, 3.91, 22.4], [1.07, 11.96, 2.08], [3.2, 13.45, 2.35], [1.07, 9.37, 3.14], [3.2, 10.92, 3.31], [1.07, 13.98, 3.84], [3.2, 8.34, 4.3], [1.07, 11.42, 4.79], [3.2, 12.97, 5.04], [1.08, 8.85, 5.75], [3.2, 10.38, 6.0], [1.06, 13.48, 6.55], [3.2, 7.82, 6.95], [1.07, 10.9, 7.46], [3.2, 12.42, 7.67], [1.08, 8.38, 8.42], [3.2, 9.89, 8.69], [1.06, 12.92, 9.14], [3.22, 7.26, 9.73], [1.14, 10.36, 10.2], [3.2, 12.01, 10.32], [1.27, 5.46, 11.57], [3.33, 9.19, 11.5], [0.99, 13.68, 11.58], [3.21, 11.7, 12.69], [1.16, 10.13, 12.86], [3.12, 14.16, 13.48], [1.03, 12.63, 13.88], [3.2, 9.56, 14.31], [1.07, 8.08, 14.59], [3.17, 12.11, 15.34], [1.07, 10.57, 15.55], [3.19, 7.51, 16.06], [1.05, 13.14, 16.46], [3.19, 10.05, 17.02], [1.06, 8.52, 17.28], [3.19, 12.62, 17.95], [1.06, 11.08, 18.22], [3.19, 7.99, 18.76], [1.06, 13.62, 19.15], [3.19, 10.55, 19.68], [1.06, 9.02, 19.91], [3.19, 13.08, 20.63], [1.06, 11.55, 20.91], [3.19, 8.49, 21.34], [1.06, 14.12, 21.79], [3.2, 11.06, 22.4], [4.87, 0.77, 11.49]]}, "notes_on_the_results": {"doubts": ["For Zr in place of Ru, with one Ru vacancy, at the boundary: its highest hop along [0001] moves 4 atoms at once, by 8.6 Å in all, in a cell only 8.3 Å wide, so its barrier may depend on that width.", "For Zr as an interstitial, or on a site beside an interstitial Ru atom, at the boundary: in this narrow cell it can travel through its periodic image, by a closed row of displaced atoms or by leaving a part of itself behind, which is no lone defect's route. Such forms, and the hops whose proposed paths do so, were set aside. ", "For Zr as an interstitial, or on a site beside an interstitial Ru atom, at the boundary: its highest hop along [0001] moves 3 atoms at once, by 6.2 Å in all, in a cell only 8.3 Å wide, so its barrier may depend on that width."]}, "run_times": ["search for forms and paths on the learned potential PET-MAD, 36 runs (95 to 109 atoms): 2 to 2,544 s each on 8 vCPUs (AMD EPYC, AMD EPYC 9755, Intel Xeon).", "search for forms and paths on the learned potential PET-MAD, 5 runs (107 to 109 atoms): 38 to 4,067 s each on 16 vCPUs (AMD EPYC, AMD EPYC 9755, Intel Xeon).", "force constants on the learned potential PET-MAD, from which DFT's optimiser starts, 23 runs (107 to 109 atoms): 28 to 160 s each on 8 vCPUs (AMD EPYC, AMD EPYC 9755, Intel Xeon).", "r²SCAN relaxations of forms, paths and saddles in the DFT code, 37 runs (107 to 109 atoms): 11 to 220 s each on one H100.", "r²SCAN single point, with a search for lower electronic states, in the DFT code, 21 runs (107 to 109 atoms): 36 to 52 s each on one H100.", "PBEsol stresses of the perfect crystal, for its lattice, in the DFT code (2 atoms): 13 s on 16 vCPUs (AMD EPYC).", "PBEsol single point, with a search for lower electronic states, in the DFT code, 13 runs (95 to 109 atoms): 238 to 790 s each on 8 vCPUs (AMD EPYC, AMD EPYC 9755, Intel Xeon).", "RPBE stresses of the perfect crystal, for its lattice, in the DFT code (2 atoms): 13 s on 16 vCPUs (AMD EPYC).", "RPBE single point, with a search for lower electronic states, in the DFT code, 13 runs (95 to 109 atoms): 251 to 729 s each on 8 vCPUs (AMD EPYC, AMD EPYC 9755, Intel Xeon).", "r²SCAN single point, with a search for lower electronic states, in the DFT code (108 atoms): 37 s on one H200.", "r²SCAN relaxations of forms, paths and saddles in the DFT code, 8 runs (95 to 96 atoms): 235 to 656 s each on 8 vCPUs (AMD EPYC 9755).", "r²SCAN single point, with a search for lower electronic states, in the DFT code, 8 runs (95 to 96 atoms): 676 to 1,275 s each on 8 vCPUs (AMD EPYC, AMD EPYC 9755, Intel Xeon 6975P-C)."]}